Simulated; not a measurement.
{"formula": "Ca5PtAg4", "space_group": "P4/mmm", "property": "plasma frequency and Fermi velocity", "method": {"name": "r²SCAN", "program": "The DFT code and BoltzTraP2 26.3.1", "known_error": "In our tests on 28 metals, its plasma frequencies missed the measured ones by 13% in the median and were mostly too high, most of all in the magnets Fe and FeSn, at 1.7 and 2.6 times the measured."}, "notes": ["The sums over the Fermi surface are at 300 K, without spin–orbit coupling. The plasma frequency is Drude's, unscreened. All electrons are taken to have one mean free path λ, which isn't calculated. Correlations that make electrons heavier are left out."], "caution": "Some of these results are doubtful; see the notes after them.", "structure": {"cell": {"a": 3.625, "c": 18.282}, "sites": [["Ca", "1a", 0, 0, 0], ["Ca", "2g", 0, 0, 0.2045], ["Ca", "2g", 0, 0, 0.411], ["Pt", "1d", 0.5, 0.5, 0.5], ["Ag", "2h", 0.5, 0.5, 0.1021], ["Ag", "2h", 0.5, 0.5, 0.3071]], "relaxed_in": "r²SCAN", "starting_structure": "a calculated one from the Alexandria database"}, "values": {"plasma_frequency_eV": 5.51, "rms_fermi_velocity_1e5_m_per_s": 6.6, "resistivity_times_mean_free_path_1e-16_ohm_m2": 12.2, "lowest_plasma_frequency_eV": 5.48, "highest_plasma_frequency_eV": 5.57, "resistivity_times_mean_free_path_along_best_axis_1e-16_ohm_m2": 12.1, "resistivity_times_mean_free_path_along_worst_axis_1e-16_ohm_m2": 12.6}, "ground_state": {"method": "r²SCAN", "program": "dft", "energy_above_hull_meV_per_atom": 36, "magnetic_order": "none"}, "notes_on_the_results": {"notes": ["The plasma frequency is 5.48 eV in the ab plane and 5.57 along c, with a root mean square of 5.51. On their own k-mesh, these sums have 0.64 states per eV and atom at the Fermi level.", "The resistivity times λ is 12.1 × 10⁻¹⁶ Ω m² in the ab plane and 12.6 along c, with a harmonic mean of 12.2.", "A check of the slopes at some points suggests that the interpolation makes the plasma frequency about 3% too low."]}, "run_times": {"this_property": ["r²SCAN single point with band energies (10 atoms, 256 k-points, bands at 45 k-points): 32 s on 4 vCPUs (AMD EPYC).", "r²SCAN single point with band energies, 26 runs (10 atoms, 256 k-points): from 13 s (bands at 240 k-points) to 32 s (bands at 935 k-points) on 16 vCPUs, summing to 11 min.", "BoltzTraP2, band interpolation and Boltzmann transport, 5 runs (10 atoms, 11 bands): from 15 s (240 irreducible k-points) to 27 s (1,404 irreducible k-points) on 4 vCPUs (AMD EPYC), summing to 1.7 min.", "BoltzTraP2, band interpolation and Boltzmann transport, 2 runs (10 atoms, 11 bands): 99 s (3,731 irreducible k-points) and 8.8 min (10,286 irreducible k-points) on 32 vCPUs (Intel Xeon).", "Together these used 8.6 vCPU-hours."]}}